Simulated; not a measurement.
{"formula": "TiFe2Pt9", "space_group": "P4/mmm", "property": "Bader charges", "method": {"name": "r²SCAN, with Bader's analysis of the density", "program": "our DFT code", "known_error": "In our tests on over 100 crystals, our DFT code's and VASP's mean charges of an element differed by 0.01 e in the median, and by about 0.3 e at most, in perchlorates, where our DFT code's match a calculation with all the electrons."}, "notes": ["Sites are numbered by element in the order of the structure's list, and are given only where an element's atoms differ by 0.05 e or more.", "A Bader charge is not an oxidation state: in a salt it's usually smaller, and in an alloy it also counts how the atoms share the space.", "Our own script averages the atoms' charges, and gives any maximum of the density on a bond between two like atoms of a non-metal or metalloid to those atoms.", "Electrons between the atoms, as in an electride, count as an atom's unless the density has a maximum there.", "The values leave out spin–orbit coupling.", "The remaining notes are on the crystal's structure and ground state.", "r²SCAN can give a metal moments that are too large, or that the real one lacks, and can choose the wrong order."], "structure": {"cell": {"a": 3.894, "c": 11.695}, "sites": [["Ti", "1a", 0, 0, 0], ["Fe", "2g", 0, 0, 0.3375], ["Pt", "1c", 0.5, 0.5, 0], ["Pt", "2e", 0, 0.5, 0.5], ["Pt", "2h", 0.5, 0.5, 0.3332], ["Pt", "4i", 0, 0.5, 0.1661]], "relaxed_in": "r²SCAN", "starting_structure": "a calculated one from the Alexandria database"}, "values": {"mean_charges_e": {"Ti": 1.7, "Fe": 1.04, "Pt": -0.42}, "charges_of_unlike_sites_e": {"Pt1": -0.52, "Pt2": -0.37, "Pt3": -0.37, "Pt4": -0.45}, "mean_basin_volumes_Å3": {"Ti": 8.6, "Fe": 9.6, "Pt": 16.6}}, "ground_state": {"method": "r²SCAN", "program": "our DFT code", "energy_above_hull_meV_per_atom": 0, "magnetic_order": "antiferromagnetic"}, "run_times": {"this_property": ["Our DFT code, r²SCAN single point with Bader charges (24 atoms, 320 k-points, spin-polarised): 74 s on 16 vCPUs (AMD EPYC)."]}}